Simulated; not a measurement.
{"formula": "Cu2CrS4", "space_group": "P-42m", "property": "second-order optical susceptibility", "method": {"name": "r²SCAN perturbation theory to third order, for the electrons at low frequency with the ions held, on the structure from r²SCAN+rVV10", "program": "The DFT code, with our own scripts for the figures over directions", "known_error": "The error of these figures isn't known, since our tests against measurement counted no such run."}, "notes": ["The response has local fields but no excitons, and keeps r²SCAN's own gap, which is about 0.6 eV on its k-mesh, though a mesh can miss the band edges.", "Copper's filled 3d levels lie too high in r²SCAN, which often makes the gap far too narrow, so the electrons' response may be several times too large.", "A direction in square brackets is a lattice vector's.", "The remaining notes are on the crystal's structure and ground state.", "r²SCAN+rVV10 puts Cu's and Ag's filled d levels too high, so such a compound's gap is typically 0.6 to 1.1 eV too narrow, and can close."], "caution": "Some of these results are doubtful; see the notes after them.", "values": {"powder_d_pm_per_V": null, "largest_d_with_pump_and_harmonic_polarised_alike_pm_per_V": null}, "structure": {"cell": {"a": 5.207, "c": 5.124}, "sites": [["Cu", "2e", 0.5, 0, 0], ["Cr", "1a", 0, 0, 0], ["S", "4n", 0.2301, 0.2301, 0.2503]], "relaxed_in": "r²SCAN+rVV10", "starting_structure": "a calculated one, made by putting other elements into a structure from the Materials Project or the Crystallography Open Database and relaxing it with the learned potential PET-OMat"}, "ground_state": {"method": "r²SCAN+rVV10", "program": "dft", "energy_above_hull_meV_per_atom": 153, "magnetic_order": "none"}, "notes_on_the_results": {"notes": ["This run failed a check, so its figures are only in these notes, as calculated, and aren't given as values. In r²SCAN+rVV10 the least direct gap is only 0.55 eV, under our limit of 0.7 eV, below which a response of third order depends strongly on the gap, and may not be converged.", "d = χ⁽²⁾/2 in pm/V, with x, y and z along a, b and c: d₁₄ = +5.87, and symmetry gives the rest.", "Kurtz and Perry's root mean square over orientations, as for a powder, is 4.96 pm/V. With the pump and its harmonic polarised alike, d reaches 6.77 pm/V, along [111].", "The electrons' refractive index at low frequency is 2.971 for light polarised across c and 2.454 along it. Miller's ratio, the powder's d over the cube of the mean susceptibility of 6.89, is 0.015 pm/V. The run bounds its own numerical error at 0.06 pm/V in an entry of d.", "The remaining notes are on the crystal's structure and ground state.", "Another structure of this formula, one built by analogy with a form of Cu₂WS₄, in space group I-42m, lies 7 meV per atom below the crystal."]}, "run_times": {"this_property": ["r²SCAN DFPT Raman tensors and χ⁽²⁾ with their ground state (7 atoms, 5×5×5 k-mesh, 7×7×7 k-mesh for the density and further k-points of its own for the field's response): 72 s on 16 vCPUs (Intel Xeon)."]}}